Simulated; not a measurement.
{"formula": "NaLiGe2Cl6", "space_group": "R3", "property": "effective masses", "method": {"name": "r²SCAN+rVV10 without spin–orbit coupling or phonons, as the bare bands' conductivity masses, averaged over each edge's carriers at 300 K", "program": "The DFT code and BoltzTraP2 26.3.1", "known_error": "In our tests against HSE06 with spin–orbit coupling, r²SCAN's mean masses were 8% off for the electrons of 12 semiconductors and 13% off for the holes of nine, which were mostly too light."}, "notes": ["A carrier's mass is the harmonic mean over directions.", "The distance to the next band is the least at one k-point, among the states within 0.1 eV of the edge.", "Coordinates of k are in the reciprocal axes of the conventional cell.", "The remaining notes are on the crystal's structure and ground state.", "The gap of a halide in r²SCAN+rVV10 is typically 25 to 35% too narrow, by our tests."], "structure": {"cell": {"a": 6.87, "c": 19.2}, "sites": [["Na", "3a", 0, 0, 0], ["Li", "3a", 0, 0, 0.4973], ["Ge", "3a", 0, 0, 0.1739], ["Ge", "3a", 0, 0, 0.668], ["Cl", "9b", 0.02, 0.4127, 0.7695], ["Cl", "9b", 0.0335, 0.6209, 0.262]], "relaxed_in": "r²SCAN+rVV10", "starting_structure": "a calculated one from the Alexandria database"}, "values": {"electron_mass_mₑ": 1.3, "electron_masses_by_direction_mₑ": {"in the ab plane": 1.4, "along c": 1.1}, "electron_density_of_states_mass_mₑ": 5.2, "effective_density_of_conduction_states_at_300_K_per_cm3": 3e+20, "conduction_bottom_at": "near k = (0, 0.3, 0.43)", "distance_to_the_next_conduction_band_eV": 0.0, "hole_mass_mₑ": 1.6, "hole_masses_by_direction_mₑ": {"in the ab plane": 1.5, "along c": 1.9}, "hole_density_of_states_mass_mₑ": 1.5, "effective_density_of_valence_states_at_300_K_per_cm3": 4.5e+19, "valence_top_at": "Γ", "distance_to_the_next_valence_band_eV": 0.56}, "ground_state": {"method": "r²SCAN+rVV10", "program": "dft", "energy_above_hull_meV_per_atom": 30, "magnetic_order": "none"}, "run_times": {"this_property": ["r²SCAN+rVV10 single point with band energies, 2 runs (10 atoms, 50 k-points): 13 s (bands at 1 k-point) and 19 s (bands at 40 k-points) on 4 vCPUs (Intel Xeon).", "r²SCAN+rVV10 single point with band energies, 4 runs (10 atoms, 50 k-points): from 11 s (bands at 256 k-points) to 29 s (bands at 320 k-points) on 16 vCPUs, summing to 89 s.", "BoltzTraP2, band interpolation and Boltzmann transport (10 atoms, 4 bands, 537 irreducible k-points): 5 s on 4 vCPUs (Intel Xeon).", "Together these used 26 vCPU-minutes."]}}